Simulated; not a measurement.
{"formula": "In2O3", "space_group": "Ia-3", "property": "a dopant's or impurity's charge states, levels and formation energy", "of": {"defect": "B on In's site", "site": ["In", "24d", 0.2839, 0, 0.25]}, "series": ["Guests on In's site in In2O3 (Ia-3)", "B on In's site in different crystals"], "results": {"r²SCAN": {"method": {"name": "r²SCAN supercell at one k-point, searched from several starting structures in PBEsol, corrected for its size, and set against HSE06's band edges, with the energies of the states that are stable or nearly so from a larger supercell of 160 atoms", "program": "VASP 6.6.1 for the supercells and the alignment of the band edges, and our DFT code for the host's permittivities, gap in HSE06 and competing phases, with our own scripts for the search, the relaxations and the size correction", "known_error": "As it's run here, against 16 measured levels of s and p elements on a site (12 in Si or Ge), this method was 0.09 eV off on average, or 7% of the gap (34% at worst), where guessing mid-gap is 31% off. That passed our mark. It gave no value for 2 more. The tests of the method as it's run here weren't blind: the calculation, and our rules for which values count, were refined after results on those cases had been seen, though nothing was fitted to them. Localised holes have come out as much as 0.8 eV too deep, which for Zn in Ga₂O₃ was 108% of the measured depth. Formation energies were checked only for 8 interstitial 3d metals in Si, and were 0.43 eV (16%) from measured ones on average, and mostly too low.", "formation_energies": "They are VASP's, all raised by 0.04 eV, which is our DFT code's difference from it on single points at a charge of 0, each with its own elements. That is because VASP's PAW files here are lighter. At a charge of +4 the shifted energy still lies about 0.16 eV above our DFT code's."}, "values": {"host_band_gap_in_HSE06_eV": 2.6, "stable_charges": [3, 2, 1, 0], "further_charges_may_be_stable": true, "transition_levels": [{"charges": "+3/+2", "above_valence_band_eV": 0.58, "below_conduction_band_eV": 2.03}, {"charges": "+2/+1", "rests_on": "the carrier's orbital in the distorted cell without it, which avoids self-interaction", "above_valence_band_eV": 0.93, "below_conduction_band_eV": 1.68}, {"charges": "+1/0", "rests_on": "the carrier's orbital in the distorted cell without it, which avoids self-interaction", "above_valence_band_eV": 1.08, "below_conduction_band_eV": 1.52, "kind": "hole localised at the defect"}], "formation_energy_with_fermi_level_at_valence_band_top_eV": {"+2": 0.71, "+1": 1.64, "0": 2.72}, "formation_energy_with_fermi_level_in_mid_gap_eV": 2.72, "growth_for_these_energies": {"favours_the_defect": "most", "chemical_potentials_from_elements_at_0_K_eV": {"B": -2.19, "In": -0.02}, "in_equilibrium_with": ["solid InBO₃ from the Materials Project"]}, "unpaired_electrons": {"+2": 0, "+1": 1, "0": 0}, "capture_of_a_carrier": {"charge_before": 1, "captures": "electron", "zero_phonon_line_eV": 1.53, "relaxation_energy_eV": 0.86, "mean_phonon_energy_meV": 49, "huang_rhys_factor": 17.5, "classical_barrier_to_nonradiative_capture_eV": 0.13, "emission_peak_if_radiative_eV": 0.66, "emission_width_at_300_K_eV": 0.56}}, "bader_charges": {"method": "Bader's partition of r²SCAN's density in our DFT code, on VASP's structures and spins, in units of e. They are usually much smaller than formal charges.", "by_the_cell's_charge": {"+2": {"guest": 2.41, "atom_that_it_replaces": 1.95, "nearest_neighbours": [{"element": "O", "count": 4, "mean_charge": -1.28, "in_the_perfect_crystal": -1.3}]}, "0": {"guest": 2.41, "atom_that_it_replaces": 1.95, "nearest_neighbours": [{"element": "O", "count": 3, "mean_charge": -1.51, "in_the_perfect_crystal": -1.3}]}}}, "second_code": {"method": "Our DFT code repeated the stable states in r²SCAN as single points on VASP's structures and spins, with its own PAW files and its own energies of the elements. It then searched each for a lower electronic state, with the spin free and the atoms held. The structures, the band edges, any change in a larger supercell and any hydrogen-like estimate are taken from the first calculation, so those aren't checked. For a localised carrier only the closed shell at its structure was repeated, since its energy is taken from that.", "levels_above_valence_band": {"(+3/+2)": {"VASP_eV": 0.58, "dft_eV": 0.62, "difference_as_percent_of_the_gap": 1.5}, "(+2/+1)": {"VASP_eV": 0.93, "dft_eV": 1.0, "difference_as_percent_of_the_gap": 2.8}, "(+1/0)": {"VASP_eV": 1.08, "dft_eV": 1.07, "difference_as_percent_of_the_gap": -0.5}}, "formation_energy_from_the_elements_in_mid_gap": {"VASP_eV": 0.51, "difference_as_percent": 8.6}, "search_by_charge": {"+2": "It found no state more than 0.05 eV lower.", "0": "It found no state more than 0.05 eV lower."}}, "g0w0": {"method": "Our DFT code ran G₀W₀ from r²SCAN, without spin–orbit coupling, on the host's own cell, with a k-mesh of 2×2×2, and on the defect's closed shells, with the supercell's 80 sites and one k-point. A closed shell's quasiparticle gives the level with the atoms held, and our own code corrects that for the cell's size, taking its charge as a point. VASP's energy of the relaxation that follows is added where an electron leaves, and subtracted where one arrives. A level that takes several electrons at once is the mean of its steps. These levels weren't converged in the cell's size or checked against measurements, and a d or f level can depend strongly on the functional from which G₀W₀ starts.", "host's_gap_eV": 2.88, "levels": {"(+3/+2)": {"r²SCAN's_level_as_percent_of_HSE06's_gap": 22, "as_percent_of_its_gap": 7, "steps": [{"from_charge": 2, "to_charge": 3, "G₀W₀'s_level_with_the_atoms_held_eV": -0.38, "change_in_a_larger_supercell_eV": 0.03}]}}}}, "HSE06": {"method": {"name": "HSE06 supercell at one k-point, with the atoms relaxed from where r²SCAN left them after a search in PBEsol, and also from where the other hybrid did, and corrected for its size, with r²SCAN's changes of energy in a larger supercell of 160 atoms", "program": "Our DFT code, after the semilocal runs in VASP 6.6.1, with our own scripts for the search, the relaxations and the size correction", "known_error": "As it's run here, against 18 measured levels of s and p elements on a site (13 in Si or Ge), this method was 0.08 eV off on average, or 9% of the gap (36% at worst), and mostly too high, where guessing mid-gap is 32% off. That passed our mark. The tests of the method as it's run here weren't blind: the calculation, and our rules for which values count, were refined after results on those cases had been seen, though nothing was fitted to them. It usually binds a localised hole less deeply than the study in r²SCAN does."}, "values": {"host_band_gap_eV": 2.61, "stable_charges": null, "transition_levels": [{"charges": "+2/0", "above_valence_band_eV": 1.15}]}}, "DD-RSH-CAM": {"method": {"name": "DD-RSH-CAM supercell at one k-point, with the atoms relaxed from where r²SCAN left them after a search in PBEsol, and also from where the other hybrid did, and corrected for its size, with r²SCAN's changes of energy in a larger supercell of 160 atoms", "program": "Our DFT code, after the semilocal runs in VASP 6.6.1, with our own scripts for the search, the relaxations and the size correction", "known_error": "As it's run here, against 16 measured levels of s and p elements on a site (13 in Si or Ge), this method was 0.10 eV off on average, or 10% of the gap (42% at worst), and mostly too high, where guessing mid-gap is 31% off. That passed our mark. It gave no value for 2 more. The tests of the method as it's run here weren't blind: the calculation, and our rules for which values count, were refined after results on those cases had been seen, though nothing was fitted to them. Localised holes have come out over 1 eV too deep, which for Li in MgO is over 150% of the measured depth."}, "values": {"host_band_gap_eV": 3.68, "stable_charges": [4, 3, 2, 0], "transition_levels": [{"charges": "+4/+3", "above_valence_band_eV": 1.33, "below_conduction_band_eV": 2.34}, {"charges": "+3/+2", "above_valence_band_eV": 1.4, "below_conduction_band_eV": 2.27}, {"charges": "+2/0", "above_valence_band_eV": 2.05, "below_conduction_band_eV": 1.63}], "further_charges_may_be_stable": true}}}, "formation_energy_from_the_elements_in_mid_gap": {"about": "The guest comes from its element at 0 K, and any atom that it replaces returns to its own, so no compound limits their chemical potentials. The Fermi level is in the middle of HSE06's gap, and each method has its own lowest charge there. The elements have r²SCAN's structures and magnetic orders in each method, but for weak moments and moves worth under 0.05 eV, and any change that r²SCAN found in a larger supercell is added in each. Unless it's noted otherwise, the r²SCAN and rev-vdW-DF2 values are VASP's, shifted by our DFT code's difference from it on single points in r²SCAN. The HSE06 value comes from the same code and supercells as its levels, with no dispersion forces. The rev-vdW-DF2 value comes from single points in VASP on r²SCAN's structures and spins, at each charge within 0.5 eV of the lowest in r²SCAN. HSE06's and rev-vdW-DF2's formation energies haven't been checked against measurements.", "r²SCAN": {"program": "VASP, shifted towards our DFT code", "charge": 0}, "HSE06": {"program": "our DFT code", "charge": 0, "energy_eV": 0.12, "by_charge_with_fermi_level_at_valence_band_top_eV": {"+2": -2.19, "0": 0.12}}, "rev-vdW-DF2": {"program": "VASP, shifted towards our DFT code", "charge": 0, "energy_eV": 0.14}}, "explaining_quantities": {"about": "These are for the first supercell, and the charges that came out stable, except those whose energy is only an estimate. Each functional relaxes from the last one's structure, and stops once it's predicted to gain under 8 meV more (16 in r²SCAN, after its first step), so distances may be a few hundredths of an Å off its own minimum, or still the last one's. One k-point can split bonds that should be equal, by as much as 6% for a soft centre in a narrow gap, and so a splitting of that size doesn't show a real distortion. A guest's move off its site may be false too. Orbitals are Kohn–Sham ones at the supercell's one k-point, which misses the band edges, and count from that functional's own valence-band top with no correction for the cell's charge, so they aren't transition levels. The nearest atoms needn't all be bonded.", "host_band_edges_on_r²SCAN's_structure_with_the_mean_potentials_aligned": {"r²SCAN": {"valence_band_top_eV": 0.0, "conduction_band_bottom_eV": 1.66}, "HSE06": {"valence_band_top_eV": -0.75, "conduction_band_bottom_eV": 1.85}}, "host_static_permittivity_in_r²SCAN_principal_values": [10.5, 10.5, 10.5], "r²SCAN": {"moments_and_shares": "within VASP's atomic spheres", "nearest_atoms_of_the_replaced_atom_Å": {"O": [2.14, 2.14, 2.21, 2.21, 2.23, 2.23]}, "by_charge": {"+2": {"nearest_atoms_Å": {"O": [1.5, 1.53, 1.55, 2.49], "In": [2.81]}, "guest_off_its_site_Å": 0.81, "largest_move_of_a_host_atom_Å": 1.47, "the_cell's_moment_μB": 0, "highest_filled_orbital": {"eV": 0.37, "percent_on_the_guest": 0}, "lowest_empty_orbital": {"eV": 2.46, "percent_on_the_guest": 0}}, "+1": {"nearest_atoms_Å": {"O": [1.41, 1.41, 1.42, 3.04, 3.05], "In": [3.08]}, "guest_off_its_site_Å": 1.0, "largest_move_of_a_host_atom_Å": 0.71, "percent_of_the_trapped_carrier_on_the_guest": 0}, "0": {"nearest_atoms_Å": {"O": [1.41, 1.42, 1.42, 3.05, 3.09], "In": [3.05]}, "guest_off_its_site_Å": 1.04, "largest_move_of_a_host_atom_Å": 0.74, "the_cell's_moment_μB": 0, "highest_filled_orbital": {"eV": 0.33, "percent_on_the_guest": 0}, "lowest_empty_orbital": {"eV": 2.54, "percent_on_the_guest": 0}}}}, "HSE06": {"moments_and_shares": "Hirshfeld's and Voronoi's, in our DFT code", "nearest_atoms_of_the_replaced_atom_Å": {"O": [2.14, 2.14, 2.2, 2.21, 2.22, 2.23]}, "by_charge": {"+4": {"is_settled": false, "nearest_atoms_Å": {"O": [1.43, 1.46, 1.92], "In": [2.68, 2.68]}, "guest_off_its_site_Å": 1.06, "largest_move_of_a_host_atom_Å": 1.95, "the_cell's_moment_μB": 0, "highest_filled_orbital": {"eV": -0.11, "percent_on_the_guest": 0}, "lowest_empty_orbital": {"eV": 3.29, "percent_on_the_guest": 0}}, "+2": {"is_settled": false, "nearest_atoms_Å": {"O": [1.5, 1.52, 1.55, 2.49], "In": [2.78]}, "guest_off_its_site_Å": 0.86, "largest_move_of_a_host_atom_Å": 1.53, "the_cell's_moment_μB": 0, "highest_filled_orbital": {"eV": 0.23, "percent_on_the_guest": 1}, "lowest_empty_orbital": {"eV": 3.44, "percent_on_the_guest": 0}}, "0": {"is_settled": false, "nearest_atoms_Å": {"O": [1.4, 1.41, 1.41, 3.1], "In": [3.02, 3.09]}, "guest_off_its_site_Å": 1.08, "largest_move_of_a_host_atom_Å": 0.75, "the_cell's_moment_μB": 0, "highest_filled_orbital": {"eV": 0.2, "percent_on_the_guest": 0}, "lowest_empty_orbital": {"eV": 3.5, "percent_on_the_guest": 0}}}}, "DD-RSH-CAM": {"moments_and_shares": "Hirshfeld's and Voronoi's, in our DFT code", "nearest_atoms_of_the_replaced_atom_Å": {"O": [2.14, 2.14, 2.21, 2.21, 2.22, 2.22]}, "by_charge": {"+4": {"nearest_atoms_Å": {"O": [1.37, 1.41, 1.44, 1.97], "In": [2.64, 2.67]}, "guest_off_its_site_Å": 1.12, "largest_move_of_a_host_atom_Å": 2.0, "the_cell's_moment_μB": 0, "highest_filled_orbital": {"eV": -0.11, "percent_on_the_guest": 0}, "lowest_empty_orbital": {"eV": 4.42, "percent_on_the_guest": 0}}, "+3": {"nearest_atoms_Å": {"O": [1.44, 1.48, 1.51, 1.52, 2.49], "In": [2.73]}, "guest_off_its_site_Å": 0.87, "largest_move_of_a_host_atom_Å": 1.76, "the_cell's_moment_μB": 1, "moment_on_the_guest_μB": 0.0, "highest_filled_orbital": {"eV": 0.04, "percent_on_the_guest": 1}, "lowest_empty_orbital": {"eV": 4.25, "percent_on_the_guest": 0}}, "+2": {"nearest_atoms_Å": {"O": [1.44, 1.49, 1.51, 1.53, 2.48], "In": [2.75]}, "guest_off_its_site_Å": 0.89, "largest_move_of_a_host_atom_Å": 1.58, "the_cell's_moment_μB": 0, "highest_filled_orbital": {"eV": 0.17, "percent_on_the_guest": 1}, "lowest_empty_orbital": {"eV": 4.55, "percent_on_the_guest": 0}}, "0": {"nearest_atoms_Å": {"O": [1.39, 1.4, 1.4], "In": [2.98, 3.05, 3.13]}, "guest_off_its_site_Å": 1.14, "largest_move_of_a_host_atom_Å": 0.77, "the_cell's_moment_μB": 0, "highest_filled_orbital": {"eV": 0.15, "percent_on_the_guest": 0}, "lowest_empty_orbital": {"eV": 4.62, "percent_on_the_guest": 0}}}}}, "structure": {"host": {"relaxed_in": "r²SCAN", "relaxed_by": "our DFT code", "cell": {"a": 10.157}, "sites": [["In", "8a", 0, 0, 0], ["In", "24d", 0.2839, 0, 0.25], ["O", "48e", 0.0954, 0.1401, 0.6322]], "starting_structure": "a measured one from the Crystallography Open Database"}, "defect_in_r²SCAN": {"supercell_vectors_Å": [[0.0, 0.0, -10.157], [0.0, 10.157, 0.0], [10.157, 0.0, 0.0]], "the_16_nearest_atoms_from_the_guest_by_charge_Å": {"+4, not settled": [["O", -1.3, -0.44, -0.16], ["O", 0.51, 1.26, -0.47], ["O", 0.99, -1.07, -0.17], ["O", 0.04, 0.25, 1.87], ["In", -0.45, -2.09, -1.65], ["In", 2.18, 0.15, -1.61], ["O", 0.61, -0.9, 2.52], ["O", 0.9, 1.4, 2.22], ["O", 0.81, -0.83, -2.96], ["In", -2.92, 0.2, -1.58], ["O", -1.51, 1.51, -2.59], ["In", 2.12, -2.3, 1.27], ["In", -0.47, 3.03, -1.55], ["In", 2.11, 2.65, 0.62], ["O", 3.42, 1.11, -0.11], ["O", -1.98, -1.25, -2.9]], "+3": [["O", -1.3, 0.51, 0.32], ["O", 0.54, -1.2, 0.68], ["O", 0.99, 1.12, 0.25], ["O", -0.12, -0.41, -1.51], ["O", 0.83, -1.37, -1.97], ["In", -0.43, 2.13, 1.73], ["In", 2.17, -0.05, 1.74], ["O", 0.76, 1.34, -2.57], ["In", 2.1, -2.55, -0.45], ["O", 0.81, 0.92, 3.11], ["In", -2.92, -0.1, 1.72], ["In", 2.07, 2.42, -1.19], ["In", -0.46, -2.92, 1.72], ["O", -1.51, -1.42, 2.76], ["O", 3.43, -1.02, 0.27], ["O", -1.98, 1.36, 3.02]], "+2": [["O", -1.27, 0.57, 0.39], ["O", -0.25, -0.57, -1.36], ["O", 0.62, -1.14, 0.8], ["O", 1.02, 1.15, 0.23], ["O", 0.92, -1.31, -1.9], ["In", -0.35, 2.18, 1.73], ["In", 2.22, 0.04, 1.75], ["O", 0.9, 1.54, -2.6], ["In", 2.13, -2.46, -0.42], ["In", -0.4, -2.83, 1.77], ["In", -2.87, -0.02, 1.78], ["O", 0.87, 1.01, 3.15], ["O", -1.47, -1.33, 2.82], ["In", 2.1, 2.51, -1.2], ["O", 3.5, -0.95, 0.31], ["O", -1.91, 1.45, 3.06]], "+1": [["O", -0.65, 1.1, 0.61], ["O", 1.0, -0.72, 0.7], ["O", -0.55, -0.48, -1.21], ["O", 2.17, -1.16, -1.78], ["O", 2.1, 2.03, 0.88], ["In", -2.15, 0.43, 2.16], ["In", -2.15, -2.13, -0.73], ["In", 0.36, -2.4, 2.08], ["O", 1.64, 1.86, -2.1], ["O", -0.69, -0.9, 3.14], ["In", 0.48, 2.61, 2.08], ["O", -3.13, -0.98, 0.79], ["In", 0.43, -1.75, -2.97], ["O", -1.17, -3.27, 0.77], ["In", 2.95, -2.09, -0.08], ["In", -2.08, 0.5, -2.95]], "0": [["O", -0.59, -0.49, -1.19], ["O", 0.98, -0.71, 0.73], ["O", -0.63, 1.12, 0.6], ["O", 2.13, 2.0, 0.85], ["In", -2.12, 0.4, 2.15], ["O", 2.19, -1.15, -1.84], ["In", -2.11, -2.16, -0.76], ["In", 0.4, -2.42, 2.05], ["O", 1.67, 1.86, -2.13], ["O", -0.67, -0.92, 3.12], ["O", -3.09, -1.01, 0.77], ["In", 0.53, 2.59, 2.05], ["In", 0.55, -1.76, -2.94], ["O", -1.14, -3.29, 0.74], ["In", -2.04, 2.95, -0.15], ["In", -2.03, 0.46, -2.96]]}}}, "notes": {"on all the methods": ["Charges from +4 to −2 were calculated, in a supercell of 80 atoms whose images lie 10.2 Å apart. There, at one mean-value k-point, away from Γ, VASP relaxed 143 defect structures with PBEsol, and then, with r²SCAN, the best at each charge that the defect held. A relaxation stops, often at its first step in the second functional, once it is predicted to gain under 4 meV more in the first or 8 meV in the second (16 after its first step), and that gain is counted. One that runs out of steps may have up to 50 meV left. The size correction (after Kumagai and Oba) uses a static permittivity of 10.5. Of the structures in PBEsol, 60 began from random distortions on the reported site, at charges of +4, +3, +2, +1 and 0, and nine of these came to no usable end. Where PBEsol left other forms near the best there, the lowest few were relaxed in r²SCAN too. Last, eight in PBEsol began from the best structure of a nearby charge. That stage found no clearly lower state that is counted. Each of two sites of In had its own search through the charges. The numbers here are for the site In2, on which the defect costs least in r²SCAN, to within 0.1 eV, in mid-gap.", "The levels on the other site are only for information, and are from r²SCAN's energies in the first supercell, counted from HSE06's valence-band top. On In1 it costs 0.27 eV more in mid-gap, and has (+4/+3) at 0.00 eV; (+3/+2) at 0.56 eV; (+2/+1) at 0.97 eV; (+1/0) at 0.98 eV.", "An electron that might trap itself beside it wasn't sought.", "This B has no valence electron left to give once the defect's charge is 0, so at +2 and +4 the further holes are on the host's atoms.", "Only the nearest neighbours are listed, so longer bonds may be left out.", "An element's sites are numbered in the order in which the structure lists them.", "Every value leaves out spin–orbit coupling, which in r²SCAN hardly changes the host's gap.", "The host was relaxed with its symmetry kept. On a coarser k-mesh that both codes took, VASP's gap with the supercell's PAW files differs from our DFT code's in HSE06 by +0.003 eV (+0.1%), and in DD-RSH-CAM by −0.003 eV (−0.1%).", "DD-RSH-CAM's share of exact exchange comes from the electronic permittivity in r²SCAN, and wasn't made self-consistent. Fitted to the screening in the random-phase approximation on r²SCAN's bands, its inverse range is 1.40 Å⁻¹.", "The search can still miss a lower structure. In 91 settled defects of a random sample, twelve further random starting structures at each charge that they held lowered the least energy at some Fermi level by over 0.1 eV in 11, in r²SCAN's first supercell. The median of those falls was 0.4 eV (17% of the gap), and the largest 1.9 eV. Counting unstable charges too, 27 of 424 states fell by over 0.1 eV. This record's values include no such further random structures.", "To scale any error here, 0.1 eV is 3.8% of this crystal's gap in HSE06. The tests and other runs of ours that the methods' notes cite mostly used earlier builds of the programs."], "on r²SCAN": ["Aligned by the mean electrostatic potential, HSE06's valence-band top lies 0.75 eV below r²SCAN's, and its conduction-band bottom 0.19 eV above r²SCAN's, whose gap is 1.66 eV with the supercell's settings. Unless it is said below, a deep level stays put while those edges move, so its depth changes by that edge's shift.", "With r²SCAN, VASP also relaxed the states that are stable or nearly so in a larger supercell, of 160 atoms whose images lie 14.4 Å apart, and corrected them likewise. That changed their energies by +0.05 eV at +4, +0.08 eV at +3, +0.11 eV at +2, 0.00 eV at +1, +0.08 eV at +1 with the hole trapped and +0.02 eV at 0. The results include those changes, while the structures and the relaxation that follows a capture are the first cell's. Any other charge takes the change of the nearest one that was repeated without a trapped carrier. Counting from the valence-band top, the first cell alone gave (+4/+3) at 0.17 eV; (+3/+2) at 0.55 eV; (+2/+1) at 0.96 eV; (+1/0) at 1.13 eV. Not all of that is settled.", "At the level (+1/0) the hole is localised on a single O (one with 3 In neighbours). Its energy is taken from the orbital that it empties, in the distorted cell with that orbital filled, since r²SCAN would spread it out, and moves with the valence-band top from r²SCAN to HSE06.", "At a charge of 0, it has 3 O at 1.42 Å, where In had 6 O at 2.14 to 2.23 Å (of which 3 O are now 3.05 to 3.28 Å away), and lies 1.0 Å off the site, and one O atom has moved 0.7 Å towards the defect's site. At a charge of +1 the defect has the localised hole. 77% of its orbital is on one O, with 8% on another O nearby. The first O's 3 bonds to In, of 2.03 to 2.11 Å, lengthen by between 0.07 and 0.14 Å.", "At a charge of +1 the defect can capture an electron from the conduction-band bottom, which frees 1.53 eV. The atoms then move, by 2.5 amu^½ Å in mass-weighted distance, and give 0.86 eV to phonons, so the emission peaks at 0.66 eV. Of that relaxation, 0.24 eV is the correction for the cell's size, mostly for the ions' polarisation beyond it. The motion and its forces are only those within the cell. By the forces that set off that motion, the phonons' mean energy is 49 meV, and so the Huang–Rhys factor is 18. That makes the band 0.49 eV wide at half its height in the cold, and 0.56 eV at 300 K. The two states' parabolas cross 0.13 eV up, which is the classical barrier to capture without light. Any error in HSE06's gap passes into these energies. Stiff modes rule the phonons' mean energy, so the Huang–Rhys factor is a lower bound. In our tests of an earlier version of this method in GaN, emission peaks were 0.15 to 0.9 eV too low, or 4 to 26% of its gap.", "At a charge of +4, some of the holes are in a bond between the host's own O atoms. In r²SCAN the lowest such bond that we found in the perfect crystal, calculated likewise, has its own level (+2/0) 0.33 eV above the valence-band top. The defect's state in r²SCAN lies only 0.13 eV lower than it would with such holes in such bonds far away, so they are taken as the host's, and that method counts no charge from +4 up. By this method a hole also traps itself in the perfect crystal, by 0.34 eV, so no more than the rest of its depth binds it to the defect. Whether a charge more positive than +3 is stable isn't known, since that turns on an energy that this method can't give.", "These numbers aren't settled, and are only for information. With the Fermi level at the valence-band top, the formation energy came out at −0.07 eV at a charge of +4. Counted from the valence-band top, the runs put the level (+4/+3) at 0.20 eV.", "O₂ is taken as no richer than at 1000 K and 1 bar, and all else is at 0 K.", "The level (+3/+2) lies inside r²SCAN's own valence band, and would leave the gap if it moved with that edge to HSE06's. By this method, but for the move of the valence-band top to HSE06's, the last hole at a charge of +3 and +2 is bound hardly more deeply, if at all, than one that traps itself in the perfect crystal, which gains 0.34 eV with its self-interaction avoided. So it may belong or pass to the host, and those charges may not be stable. The charge +1 is stable by only 0.08 eV, which is within this method's error, so it may not be stable at all. HSE06 often makes so wide a gap too narrow, by a few tenths of an eV or, in the widest, by over 2 eV, so levels may lie further from one edge or both than is given, and one just inside the true gap may be missed. The edges' error also passes into the formation energies of charged states, and of those with a shallow or localised carrier.", "At a charge of +3 or +2, some of the holes are in a bond between the host's own O atoms. In r²SCAN the lowest such bond that we found in the perfect crystal, calculated likewise, has its own level (+2/0) 0.33 eV above the valence-band top. To move two of the defect's holes into one far away would cost 0.86 eV at +3 and 1.36 eV at +2.", "The chemical potentials rest on energies at 0 K in r²SCAN, by our DFT code, of the elements, the host and any competing phases, each relaxed within its symmetry and searched for lower magnetic states in small cells. Those phases were picked from lists of known and predicted crystals by earlier calculations and learned potentials' estimates, so one may have been missed. Unmeasured cells that seem to be only the host with a little of the guest weren't counted.", "The formation energy depends only on the difference between the two chemical potentials, and other pairs may give the same.", "Between the charges +4 and +3 this B's Bader charge changes by only 0.02 e, so the carriers that make that difference probably lie mostly on the host's atoms.", "Between the charges +3 and +2 this B's Bader charge changes by only 0.01 e, so the carriers that make that difference probably lie mostly on the host's atoms.", "Between the charges +2 and 0 this B's Bader charge changes by only 0.01 e, so the carriers that make that difference probably lie mostly on the host's atoms."], "on HSE06": ["Our DFT code then relaxed the perfect cell and seven of the defect's structures in HSE06, on the same lattice. The perfect cell's atoms hardly moved. The valence-band top and the gap of 2.61 eV are HSE06's by our DFT code for the crystal's own cell, whose atoms were relaxed likewise, but on a k-mesh and with its symmetry kept. That hardly changed the gap.", "At a charge of +4, some of the holes are in a bond between the host's own O atoms. In HSE06 the lowest such bond that we found in the perfect crystal, calculated likewise, has its own level (+2/0) 0.43 eV above the valence-band top. The defect's state in HSE06 lies only 0.10 eV lower than it would with such holes in such bonds far away, so they are taken as the host's, and that method counts no charge from +4 up. Whether a charge more positive than +2 is stable isn't known.", "At each structure's end our DFT code searched for a lower electronic state, with the net spin free. The atoms were held in that search, so it can miss a state that is lower only once they have moved. For the states that count it found none more than 0.03 eV lower.", "At a charge of +3 the defect was also relaxed from the structure and spin that it has in DD-RSH-CAM, which gave no clearly lower state that it holds tightly.", "With r²SCAN, VASP also relaxed the states that are stable or nearly so in a larger supercell, of 160 atoms whose images lie 14.4 Å apart, and corrected them likewise. That changed their energies by +0.05 eV at +4, +0.08 eV at +3, +0.11 eV at +2, +0.08 eV at +1 and +0.02 eV at 0. HSE06 wasn't run in that cell, and its energies at those charges are given the same changes. Any other charge takes the change of the nearest one that was repeated without a trapped carrier. Where its own hole is spread and not trapped, that state takes the change of the one without it.", "As the Fermi level rises through the gap, the defect's charge seems to go from +4 to +2, then 0. (+4/+2) isn't settled, and came out 0.48 eV above the valence-band top and 2.13 eV below the conduction-band bottom. It takes more than one electron at once (negative U), and there the charge +1 lies 0.40 eV higher. No negative state was found to be stable in the gap.", "Counting from the valence-band top, the study from r²SCAN's energies, in the same gap, has (+4/+3) at 0.20 eV; (+3/+2) at 0.58 eV; (+2/+1) at 0.93 eV; (+1/0) at 1.08 eV. That study's energy at a charge of +1 isn't plain r²SCAN's, whose self-interaction tends to spread a carrier. The trapped hole's energy is taken from its orbital, as calculated in the same structure without that carrier. Not all of that study's levels are settled.", "At a charge of 0, it has 3 O at 1.41 Å, where In had 6 O at 2.14 to 2.23 Å (of which 3 O are now 3.10 to 3.45 Å away), and lies 1.1 Å off the site, and one O atom has moved 0.7 Å towards the defect's site.", "The defect's own relaxation in HSE06 gained 0.09 eV at +4, 0.04 eV at +3, 0.07 eV at +2, 0.06 eV at +1 and 0.07 eV at 0. With self-interaction taken out, the study in r²SCAN traps a hole 1.08 eV from the valence-band top, at a charge of +1. Methods can differ by half an eV or more on such a carrier, even on one structure.", "The following capture's numbers are only for information, and aren't settled, since one of its two states isn't counted as stable. At a charge of +1 the defect can capture a hole from the valence-band top, which frees 1.56 eV. The atoms then move, by 8.8 amu^½ Å in mass-weighted distance, and give 2.87 eV to phonons, which is more than that, so it gives off no light. Of that relaxation, 0.10 eV is the correction for the cell's size, mostly for the ions' polarisation beyond it. The motion and its forces are only those within the cell. Any error in HSE06's gap passes into these energies. So this capture's relaxation probably includes a step from one well to another, which one pair of parabolas doesn't describe, and no phonon energy, Huang–Rhys factor, barrier or width is given. This capture is at the level (+2/+1), 1.56 eV above the valence-band top and 1.05 eV below the conduction-band bottom. That isn't among the levels above, since the state at a charge of +1 misses being stable by 0.40 eV where it comes nearest. In that state, with one unpaired electron and 82% of the atoms' spin on one O, it has 3 O at 1.41 Å, where In had 6 O at 2.14 to 2.23 Å (of which 3 O are now 3.03 to 3.34 Å away), and lies 1.0 Å off the site, and one O atom has moved 0.7 Å towards the defect's site.", "In the study in r²SCAN, but for the move of the valence-band top to HSE06's, the last hole at a charge of +2 is bound hardly more deeply, if at all, than one that traps itself in the perfect crystal, which gains 0.34 eV with its self-interaction avoided. So it may belong or pass to the host, and that charge may not be stable. HSE06 often makes so wide a gap too narrow, by a few tenths of an eV or, in the widest, by over 2 eV, so levels may lie further from one edge or both than is given, and one just inside the true gap may be missed.", "At a charge of +2, some of the holes are in a bond between the host's own O atoms. In HSE06 the lowest such bond that we found in the perfect crystal, calculated likewise, has its own level (+2/0) 0.43 eV above the valence-band top."], "on DD-RSH-CAM": ["Our DFT code then relaxed the perfect cell and seven of the defect's structures in DD-RSH-CAM, on the same lattice. The perfect cell's atoms moved by up to 0.01 Å, which gained 0.03 eV, and the defect's structures were given the same moves beforehand. The valence-band top and the gap of 3.68 eV are DD-RSH-CAM's by our DFT code for the crystal's own cell, whose atoms were relaxed likewise, but on a k-mesh and with its symmetry kept. That hardly changed the gap. DD-RSH-CAM's share of exact exchange falls from 100% at short range to 23% at long range, which is the inverse of the crystal's electronic permittivity, and is half way between at 0.3 Å.", "At each structure's end our DFT code searched for a lower electronic state, with the net spin free. The atoms were held in that search, so it can miss a state that is lower only once they have moved. For the states that count it found none more than 0.03 eV lower.", "At a charge of +3 the defect was also relaxed from the structure and spin that it has in HSE06, which gave no clearly lower state that it holds tightly.", "With r²SCAN, VASP also relaxed the states that are stable or nearly so in a larger supercell, of 160 atoms whose images lie 14.4 Å apart, and corrected them likewise. That changed their energies by +0.05 eV at +4, +0.08 eV at +3, +0.11 eV at +2, +0.08 eV at +1 and +0.02 eV at 0. DD-RSH-CAM wasn't run in that cell, and its energies at those charges are given the same changes. Any other charge takes the change of the nearest one that was repeated without a trapped carrier. Where its own hole is spread and not trapped, that state takes the change of the one without it.", "As the Fermi level rises through the gap, the defect's charge goes from +4 to +3, then +2, then 0. (+4/+3) lies 1.33 eV above the valence-band top and 2.34 eV below the conduction-band bottom. (+3/+2) lies 1.40 eV above the valence-band top and 2.27 eV below the conduction-band bottom. (+2/0) lies 2.05 eV above the valence-band top and 1.63 eV below the conduction-band bottom. It takes more than one electron at once (negative U), and there the charge +1 lies 0.17 eV higher. No negative state was found to be stable in the gap.", "Counting from the valence-band top, the study from r²SCAN's energies, in HSE06's gap of 2.6 eV, has (+4/+3) at 0.20 eV; (+3/+2) at 0.58 eV; (+2/+1) at 0.93 eV; (+1/0) at 1.08 eV. That puts (+4/+3) 2.40 eV, (+3/+2) 2.03 eV, (+2/+1) 1.68 eV and (+1/0) 1.53 eV below HSE06's conduction-band bottom. That study's energy at a charge of +1 isn't plain r²SCAN's, whose self-interaction tends to spread a carrier. The trapped hole's energy is taken from its orbital, as calculated in the same structure without that carrier. Not all of that study's levels are settled.", "At a charge of 0, it has 3 O at 1.40 Å, where In had 6 O at 2.14 to 2.22 Å (of which 3 O are now 3.15 to 3.58 Å away), and lies 1.1 Å off the site, and one O atom has moved 0.8 Å towards the defect's site.", "The defect's own relaxation in DD-RSH-CAM gained 0.24 eV at +4, 0.24 eV at +3, 0.17 eV at +2, 0.20 eV at +1 and 0.19 eV at 0. With self-interaction taken out, the study in r²SCAN traps a hole 1.08 eV from the valence-band top, at a charge of +1. Methods can differ by half an eV or more on such a carrier, even on one structure.", "The following capture's numbers are only for information, and aren't settled, since one of its two states isn't counted as stable. At a charge of +1 the defect can capture an electron from the conduction-band bottom, which frees 1.80 eV. The atoms then move, by 3.3 amu^½ Å in mass-weighted distance, and give 1.24 eV to phonons, so the emission peaks at 0.56 eV. Of that relaxation, 0.25 eV is the correction for the cell's size, mostly for the ions' polarisation beyond it. The motion and its forces are only those within the cell. By the forces that set off that motion, the phonons' mean energy is 46 meV, and so the Huang–Rhys factor is 27. That makes the band 0.56 eV wide at half its height in the cold, and 0.67 eV at 300 K. The two states' parabolas cross 0.06 eV up, which is the classical barrier to capture without light. Any error in DD-RSH-CAM's gap passes into these energies. This capture is at the level (+1/0), 1.87 eV above the valence-band top and 1.80 eV below the conduction-band bottom. That isn't among the levels above, since the state at a charge of +1 misses being stable by 0.17 eV where it comes nearest. In that state, with one unpaired electron and 89% of the atoms' spin on one O, it has 3 O at 1.40 Å, where In had 6 O at 2.14 to 2.22 Å (of which 3 O are now 3.02 to 3.50 Å away), and lies 1.1 Å off the site, and one O atom has moved 0.7 Å towards the defect's site.", "The charge +3 is stable by only 0.03 eV, which is within this method's error, so it may not be stable at all. In the study in r²SCAN, but for the move of the valence-band top to HSE06's, the last hole at a charge of +4, +3 and +2 is bound hardly more deeply, if at all, than one that traps itself in the perfect crystal, which gains 0.34 eV with its self-interaction avoided. So it may belong or pass to the host, and those charges may not be stable. In our tests on oxides of Zn, Cd or main-group metals, DD-RSH-CAM's gap was usually wider than the measured one, in nine of them by 0.7 eV on average. So this gap may be too wide, and levels may lie nearer one edge or both than is given.", "The search didn't go past a charge of +4, at which two O are bonded to each other. Such a state can often take a further hole, so a higher charge may be stable.", "The search can miss holes that are trapped on separate anions, and the hybrid was given a further start for them only where its notes say so, on one choice of atoms. So a state with several holes may lie lower than any here, by some tenths of an eV or more, which would move or add levels on the valence band's side.", "At a charge of +4, +3 or +2, some of the holes are in a bond between the host's own O atoms. In DD-RSH-CAM the lowest such bond that we found in the perfect crystal, calculated likewise, has its own level (+2/0) 1.29 eV above the valence-band top. The perfect crystal wasn't tried with several such bonds, which may attract each other, so a level at which a second one forms may still be the host's."]}, "run_times": ["HSE06 single point, with a search for lower states, in our DFT code, 2 runs (80 atoms): 14 to 16 s each on one H100.", "HSE06 relaxation, with a search for lower states, in our DFT code, 3 runs (80 atoms): 12 to 35 s each on one H200.", "HSE06 band edges of the host in our DFT code (40 atoms): 54 s on 16 vCPUs (AMD EPYC).", "HSE06 relaxation of the host's own cell in our DFT code (40 atoms): 105 s on 8 vCPUs (AMD EPYC).", "HSE06 band edges of the host in our DFT code (40 atoms): 225 s on 8 vCPUs (Intel Xeon).", "HSE06 relaxation, with a search for lower states, in our DFT code, 5 runs (80 atoms): 17 to 25 s each on one H100.", "DD-RSH-CAM single point, with a search for lower states, in our DFT code (80 atoms): 454 s on 8 vCPUs (AMD EPYC).", "DD-RSH-CAM relaxation, with a search for lower states, in our DFT code, 3 runs (80 atoms): 15 to 55 s each on one H200.", "DD-RSH-CAM band edges of the host in our DFT code (40 atoms): 102 s on 16 vCPUs (AMD EPYC).", "DD-RSH-CAM relaxation of the host's own cell in our DFT code (40 atoms): 226 s on 8 vCPUs (Intel Xeon).", "DD-RSH-CAM band edges of the host in our DFT code (40 atoms): 318 s on 8 vCPUs (AMD EPYC).", "DD-RSH-CAM relaxation, with a search for lower states, in our DFT code, 5 runs (80 atoms): 27 to 64 s each on one H100.", "DD-RSH-CAM single point, with a search for lower states, in our DFT code (80 atoms): 12 s on one H200.", "HSE06 single point of a reference in our DFT code, 2 runs (1 to 12 atoms): 20 to 26 s each on 8 vCPUs (AMD EPYC).", "r²SCAN single point, with a search for lower states, in our DFT code, 6 runs (80 atoms): 42 to 79 s each on 8 vCPUs (AMD EPYC).", "r²SCAN single point of a reference in our DFT code, 2 runs (1 to 12 atoms): 4 s each on 8 vCPUs (AMD EPYC).", "G₀W₀ of the host in our DFT code (40 atoms): 22 s on 16 vCPUs (AMD EPYC).", "G₀W₀ of a doped supercell in our DFT code (80 atoms): 80 s on 16 vCPUs (AMD EPYC)."]}